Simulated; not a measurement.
{"formula": "GaHTe", "space_group": "Cm", "property": "effective masses", "method": {"name": "r²SCAN+rVV10 without spin–orbit coupling or phonons, as the bare bands' conductivity masses, averaged over each edge's carriers at 300 K", "program": "The DFT code and BoltzTraP2 26.3.1", "known_error": "In our tests against HSE06 with spin–orbit coupling, r²SCAN's mean masses were 8% off for the electrons of 12 semiconductors and 13% off for the holes of nine, which were mostly too light."}, "notes": ["The layers lie in the ab plane.", "A carrier's mass is the harmonic mean over directions.", "The distance to the next band is the least at one k-point, among the states within 0.1 eV of the edge.", "Spin–orbit coupling on its heavy atoms can change the masses markedly.", "Coordinates of k are in the reciprocal axes of the conventional cell.", "The remaining notes are on the crystal's structure and ground state.", "The gap in r²SCAN+rVV10 is typically 20 to 30% too narrow, by our tests.", "With spin–orbit coupling a gap in r²SCAN+rVV10 is usually too narrow, so it needn't be nearer the real one than the gap without."], "structure": {"cell": {"a": 7.041, "b": 4.064, "c": 10.735, "beta": 90.3}, "sites": [["Ga", "2a", 0, 0, 0], ["Ga", "2a", 0.0017, 0, 0.226], ["H", "2a", 0.0431, 0, 0.6246], ["H", "2a", 0.9435, 0, 0.6008], ["Te", "2a", 0.6658, 0, 0.8827], ["Te", "2a", 0.6693, 0, 0.3432]], "relaxed_in": "r²SCAN+rVV10", "starting_structure": "a calculated one from the Open Quantum Materials Database"}, "values": {"electron_mass_mₑ": 0.38, "electron_masses_by_direction_mₑ": {"along b": 0.24, "along a": 0.31, "along c": 2.6}, "electron_mass_within_layers_mₑ": 0.27, "electron_density_of_states_mass_mₑ": 0.93, "effective_density_of_conduction_states_at_300_K_per_cm3": 2.3e+19, "conduction_bottom_at": "zone-boundary point k = (1, 0, −0.5)", "distance_to_the_next_conduction_band_eV": 0.42, "hole_mass_mₑ": 2.0, "hole_masses_by_direction_mₑ": {"at 20° from the normal to the ab plane": 1.6, "along b": 2.2, "at 20° from a": 2.3}, "hole_mass_within_layers_mₑ": 2.2, "hole_density_of_states_mass_mₑ": 3.1, "effective_density_of_valence_states_at_300_K_per_cm3": 1.4e+20, "valence_top_at": "near k = (0.03, 0.08, 0)", "distance_to_the_next_valence_band_eV": 0.27}, "ground_state": {"method": "r²SCAN+rVV10", "program": "dft", "energy_above_hull_meV_per_atom": 20, "magnetic_order": "none"}, "notes_on_the_results": {"notes": ["The remaining notes are on the crystal's structure and ground state.", "The crystal's relaxation began in space group P1 with 6 atoms in the primitive cell, and ended within 0.03 Å of the higher symmetry of space group Cm."]}, "run_times": {"this_property": ["r²SCAN+rVV10 single point with band energies, 5 runs (6 atoms, 72 k-points): from 6 s (bands at 262 k-points) to 19 s (bands at 320 k-points) on 16 vCPUs, summing to 52 s.", "r²SCAN+rVV10 single point with band energies (6 atoms, 72 k-points, bands at 1 k-point): 12 s on 4 vCPUs (Intel Xeon).", "BoltzTraP2, band interpolation and Boltzmann transport (6 atoms, 4 bands, 688 irreducible k-points): 9 s on 4 vCPUs (AMD EPYC).", "Together these used 15 vCPU-minutes."]}}